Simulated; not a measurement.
{"formula": "CaGa2Sn", "space_group": "P4/mmm", "property": "relaxed structure and formation energy", "method": {"name": "r²SCAN", "program": "dft", "known_error": "On alloys and other crystals with few anions or none in our tests, it missed measured formation enthalpies by 0.05 eV per atom and volumes by 1.5% on average. Its competing phases and elements may have used any of our builds. Put on one zero, their energies agreed within 0.13 meV per atom in nine of ten, but about one magnetic run in fifty ended in another state."}, "notes": ["A learned potential took the relaxation's first steps, and DFT finished it. No distortion of lower symmetry was looked for, except any that an order of spins or orbitals brings, so the crystal may be unstable against one.", "The values with spin–orbit coupling rest on a further run, with no atom moved. All the others leave it out.", "The hull is built from a list of measured and predicted phases of these elements, in the same method. Most of those were relaxed by a learned potential and then loosely by DFT, which in a few left the potential's cell as it was.", "The states at the Fermi level are averaged over about 0.1 eV.", "The formation energy is relative to fcc Ca, α-Ga and grey Sn.", "Our list of phases has no other structure of this formula, so none was compared.", "r²SCAN puts grey tin, the reference for Sn, about 0.1 eV per atom too far below white tin, the metal (against the real difference in Mehl et al., arXiv:2010.07168). So a metal's formation energy can be about 0.1 eV too high for each Sn atom, as our fit to measured intermetallics also finds, with a wide scatter. That changes its energy above the hull only where elemental Sn is a competing phase."], "values": {"formation_energy_eV_per_atom": -0.307, "energy_above_hull_meV_per_atom": 166, "cohesive_energy_eV_per_atom": 3.06, "band_gap_eV": 0.0, "states_at_fermi_level_per_eV_per_atom": 0.51, "unenhanced_sommerfeld_coefficient_mJ_per_K2_per_mol_of_atoms": 1.21, "density_g_per_cm3": 5.58, "volume_Å3_per_atom": 22.17, "magnetic_order": "none", "formation_energy_with_spin_orbit_eV_per_atom": -0.307, "band_gap_with_spin_orbit_eV": 0.0, "states_at_fermi_level_with_spin_orbit_per_eV_per_atom": 0.52, "dimensions_of_bonding": 3, "is_polar": false, "nearest_neighbours_Å": {"Ca–Ga": 3.14, "Ga–Sn": 3.14}, "neighbours": {"Ca": "8 Ga at 3.14 Å and 4 Sn at 3.18 Å [cuboctahedron]", "Ga": "4 Ca at 3.14 Å, 4 Sn at 3.14 Å and 4 Ga at 3.18 Å [cuboctahedron]", "Sn": "8 Ga at 3.14 Å and 4 Ca at 3.18 Å [cuboctahedron]"}, "lowest_mixture_of_other_formulas": [{"formula": "CaGaSn", "space_group": "P6_3/mmc", "share_of_atoms": 0.5, "formation_energy_eV_per_atom": -0.595, "structure_is_from": "the Materials Project"}, {"formula": "CaGa4", "space_group": "I4/mmm", "share_of_atoms": 0.417, "formation_energy_eV_per_atom": -0.422, "structure_is_from": "the Materials Project"}, {"formula": "Sn", "share_of_atoms": 0.083}], "energy_above_that_mixture_meV_per_atom": 166}, "structure": {"cell": {"a": 4.504, "c": 4.371}, "sites": [["Ca", "1a", 0, 0, 0], ["Ga", "2e", 0, 0.5, 0.5], ["Sn", "1c", 0.5, 0.5, 0]], "relaxed_in": "r²SCAN", "before_relaxation": {"source": "a calculated one from the Alexandria database", "space_group": "P4/mmm", "cell": {"a": 4.536, "c": 4.422}, "sites": [["Ca", "1a", 0, 0, 0], ["Ga", "2e", 0, 0.5, 0.5], ["Sn", "1c", 0.5, 0.5, 0]]}}, "notes_on_the_results": {"notes": ["No moments survive from a start with parallel spins."]}, "run_times": {"relaxation_and_ground_state": ["The learned potential PET-MAD, first guess at the structure, which DFT may not use (4 atoms): 11 s on 4 vCPUs (AMD EPYC).", "r²SCAN single point, 3 runs (4 atoms): from 6 s (360 k-points, light settings) to 11 s (5×5×5 k-mesh, spin-polarised) on 4 vCPUs (Intel Xeon), summing to 24 s.", "r²SCAN relaxation (4 atoms, 432 k-points, 7 steps): 23 s on 4 vCPUs (Intel Xeon).", "r²SCAN relaxation (4 atoms, 2,420 k-points, 5 steps): 11 s on 16 vCPUs (Intel Xeon).", "r²SCAN single point with band energies (4 atoms, 490 k-points, bands at 224 k-points): 13 s on 4 vCPUs (Intel Xeon).", "r²SCAN single point with density of states (4 atoms, 1,458 k-points): 18 s on 4 vCPUs (Intel Xeon).", "r²SCAN+SOC single point with density of states (4 atoms, 1,458 k-points): 16 s on 16 vCPUs (Intel Xeon).", "Together these used 13 vCPU-minutes."]}}